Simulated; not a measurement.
{"formula": "CaZnMn(AsO4)2(OH)·H2O", "space_group": "P1", "property": "electric field gradients and quadrupole couplings", "method": {"name": "r²SCAN+U (U = 1.7 eV on Mn)", "program": "dft", "known_error": "In our tests on 74 crystals, none a known magnet or with a U, 83 quadrupole couplings lay typically 10% from the measured ones, but small ones can be far off, and in four salts with nearly degenerate d orbitals Fe's Mössbauer splittings were mostly 1.6 to 3 times too large."}, "notes": ["The gradients are for atoms at rest. Vzz is the tensor's principal value of largest size. A coupling is the size of eQVzz/h, for the isotope's tabulated quadrupole moment Q (Stone, IAEA, INDC(NDS)-0833, 2021). A site's number counts its element's sites in the structure's order.", "The gradients are those of the magnetic state, whose order, uneven filling of the orbitals or slight distortion can give a site a gradient or an asymmetry that the structure's symmetry forbids. Where it makes a site's atoms differ, the largest is given. An NQR line leaves out the hyperfine field of that order, which would split it.", "Our tests had no ²H. Where water or a CH₃, NH₃ or NH₄ group turns, a measured coupling is an average, and can be far smaller.", "The remaining notes are on the crystal's structure and ground state.", "In our tests on oxides, the gap in r²SCAN with a U missed measured ones by 0.5 eV on average, and was about as often too wide as too narrow.", "r²SCAN+U can choose the wrong magnetic order, or give one to a crystal that really has none."], "caution": "Some of these results are doubtful; see the notes after them.", "structure": {"cell": {"a": 5.473, "b": 5.531, "c": 7.312, "alpha": 111.13, "beta": 96.38, "gamma": 109.9}, "sites": [["Ca", "1a", -0.0009, 0.0002, 0.0003], ["Zn", "1a", 0.9977, 0.9851, 0.496], ["Mn", "1a", 0.5043, 0.4986, 0.4979], ["H", "1a", 0.0303, 0.4926, 0.5209], ["H", "1a", 0.2088, 0.544, 0.7463], ["H", "1a", 0.79, 0.4553, 0.2649], ["As", "1a", 0.4136, 0.7882, 0.2006], ["As", "1a", 0.5855, 0.2093, 0.798], ["O", "1a", 0.1698, 0.4427, 0.5906], ["O", "1a", 0.2458, 0.7051, 0.967], ["O", "1a", 0.2481, 0.0768, 0.762], ["O", "1a", 0.3096, 0.032, 0.3489], ["O", "1a", 0.3202, 0.4947, 0.2532], ["O", "1a", 0.6779, 0.5044, 0.747], ["O", "1a", 0.6841, 0.9643, 0.6454], ["O", "1a", 0.7504, 0.923, 0.2373], ["O", "1a", 0.7532, 0.2909, 0.0303], ["O", "1a", 0.8296, 0.5547, 0.4167]], "relaxed_in": "r²SCAN+U (U = 1.7 eV on Mn)", "starting_structure": "a calculated one from the Materials Project"}, "values": {"sites": {"Ca": {"Vzz_1e21_V_per_m2": 3.45, "asymmetry": 0.95, "isotope": "43Ca", "quadrupole_coupling_size_MHz": 3.4, "highest_NQR_line_MHz": 0.658}, "Zn": {"Vzz_1e21_V_per_m2": -3.61, "asymmetry": 0.67, "isotope": "67Zn", "quadrupole_coupling_size_MHz": 10.6, "highest_NQR_line_MHz": 2.97}, "Mn": {"Vzz_1e21_V_per_m2": -3.73, "asymmetry": 0.14, "isotope": "55Mn", "quadrupole_coupling_size_MHz": 29.8, "highest_NQR_line_MHz": 8.89}, "H1": {"Vzz_1e21_V_per_m2": 1.68, "asymmetry": 0.14, "isotope": "2H", "quadrupole_coupling_size_MHz": 0.116, "highest_NQR_line_MHz": 0.091}, "H2": {"Vzz_1e21_V_per_m2": 1.9, "asymmetry": 0.13, "isotope": "2H", "quadrupole_coupling_size_MHz": 0.132, "highest_NQR_line_MHz": 0.103}, "H3": {"Vzz_1e21_V_per_m2": 2.62, "asymmetry": 0.05, "isotope": "2H", "quadrupole_coupling_size_MHz": 0.181, "highest_NQR_line_MHz": 0.138}, "As1": {"Vzz_1e21_V_per_m2": -5.22, "asymmetry": 0.64, "Vzz_axis": "at 29° to its shortest bond (to O)", "isotope": "75As", "quadrupole_coupling_size_MHz": 39.3, "highest_NQR_line_MHz": 20.9}, "As2": {"Vzz_1e21_V_per_m2": -5.77, "asymmetry": 0.63, "Vzz_axis": "at 22° to its shortest bond (to O)", "isotope": "75As", "quadrupole_coupling_size_MHz": 43.4, "highest_NQR_line_MHz": 23.1}, "O1": {"Vzz_1e21_V_per_m2": -7.57, "asymmetry": 0.69, "isotope": "17O", "quadrupole_coupling_size_MHz": 4.69, "highest_NQR_line_MHz": 1.3}, "O2": {"Vzz_1e21_V_per_m2": 13.7, "asymmetry": 0.15, "isotope": "17O", "quadrupole_coupling_size_MHz": 8.49, "highest_NQR_line_MHz": 2.54}, "O3": {"Vzz_1e21_V_per_m2": 13.1, "asymmetry": 0.37, "isotope": "17O", "quadrupole_coupling_size_MHz": 8.14, "highest_NQR_line_MHz": 2.38}, "O4": {"Vzz_1e21_V_per_m2": 12.5, "asymmetry": 0.35, "isotope": "17O", "quadrupole_coupling_size_MHz": 7.73, "highest_NQR_line_MHz": 2.26}, "O5": {"Vzz_1e21_V_per_m2": 12.4, "asymmetry": 0.6, "isotope": "17O", "quadrupole_coupling_size_MHz": 7.67, "highest_NQR_line_MHz": 2.17}, "O6": {"Vzz_1e21_V_per_m2": 12.3, "asymmetry": 0.63, "isotope": "17O", "quadrupole_coupling_size_MHz": 7.62, "highest_NQR_line_MHz": 2.14}, "O7": {"Vzz_1e21_V_per_m2": 12.5, "asymmetry": 0.33, "isotope": "17O", "quadrupole_coupling_size_MHz": 7.75, "highest_NQR_line_MHz": 2.28}, "O8": {"Vzz_1e21_V_per_m2": 13.4, "asymmetry": 0.35, "isotope": "17O", "quadrupole_coupling_size_MHz": 8.29, "highest_NQR_line_MHz": 2.43}, "O9": {"Vzz_1e21_V_per_m2": 13.6, "asymmetry": 0.11, "isotope": "17O", "quadrupole_coupling_size_MHz": 8.39, "highest_NQR_line_MHz": 2.51}, "O10": {"Vzz_1e21_V_per_m2": 6.6, "asymmetry": 0.98, "isotope": "17O", "quadrupole_coupling_size_MHz": 4.08, "highest_NQR_line_MHz": 1.08}}}, "ground_state": {"method": "r²SCAN+U", "program": "dft", "energy_above_hull_meV_per_atom": 0, "magnetic_order": "antiferromagnetic"}, "notes_on_the_results": {"notes": ["By Löwdin's projections, As1's p orbital along the axis of Vzz holds 0.66 electrons, and the two across it 0.67 each on average; As2's p orbital along the axis of Vzz holds 0.67 electrons, and the two across it 0.67 each on average. These counts move charge from anions to cations, so they compare only between sites with like neighbours, and to about 0.03 electron. In our tests an imbalance of under 0.2 electron followed the gradient poorly.", "Where the asymmetry is near 1, Vzz's sign and axis say little.", "The remaining notes are on the crystal's structure and ground state.", "The electrons with a U may settle in several states, and this is the lowest that a search found in this cell."]}, "run_times": {"this_property": ["r²SCAN+U single point with electric field gradients (36 atoms, 120 k-points, spin-polarised): 3.2 min on 16 vCPUs (Intel Xeon).", "r²SCAN+U single point (36 atoms, 120 k-points, spin-polarised): 3.9 min on 16 vCPUs (AMD EPYC).", "Together these used 1.9 vCPU-hours."]}}